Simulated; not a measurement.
{"formula": "BaTe2O6", "space_group": "Cmcm", "property": "Seebeck coefficient against doping and temperature", "of": {"carriers": "holes"}, "method": {"name": "Boltzmann equation at a constant relaxation time, on r²SCAN's bands with spin–orbit coupling", "program": "The DFT code and BoltzTraP2 26.3.1", "known_error": "In our only tests with gaps over 1 eV in r²SCAN, on three oxides and TiCoSb, whose gaps reach 2.2 eV, it fell short of all 14 measured coefficients, typically by a third."}, "notes": ["BoltzTraP2 interpolated the bands from 158 k-points that symmetry leaves distinct, and misses further points near the edges by about 1 meV.", "Each mass is that of one parabolic band with as many holes and the same conductivity or Seebeck coefficient.", "While one sign of carrier conducts, the coefficient depends on how the relaxation time changes with energy, and not on its length. The second set of values has scattering in proportion to the density of states, which in doped crystals missed measurements by more, nearly always falling short, and sometimes had the wrong sign.", "Doping only moves the Fermi level in the static crystal's bands, which is crude at 10²¹ per cm³. Phonon drag and polarons are left out, and whether the crystal can be so doped or so heated isn't calculated.", "The remaining notes are on the crystal's structure and ground state.", "The gap in r²SCAN is typically 20 to 30% too narrow, by our tests."], "caution": "Some of these results are doubtful; see the notes after them.", "values": {"net_doping_per_cm3": [1e+18, 1e+19, 1e+20, 1e+21], "seebeck_coefficient_microvolt_per_K": {"300 K": [680, 482, 285, 114], "600 K": [762, 564, 367, 177], "900 K": [799, 601, 403, 206]}, "seebeck_coefficient_with_scattering_by_density_of_states_microvolt_per_K": {"300 K": [650, 452, 254, 70], "600 K": [732, 534, 336, 155], "900 K": [782, 584, 386, 197]}, "seebeck_coefficient_by_axis_microvolt_per_K": {"a": {"300 K": [686, 488, 291, 123], "600 K": [771, 572, 375, 184], "900 K": [804, 606, 407, 210]}, "b": {"300 K": [804, 606, 403, 175], "600 K": [854, 656, 456, 253], "900 K": [904, 706, 507, 308]}, "c": {"300 K": [652, 453, 254, 52], "600 K": [698, 499, 300, 98], "900 K": [740, 541, 343, 150]}}, "conductivity_over_relaxation_time_1e18_per_ohm_m_s": {"300 K": [0.011, 0.11, 1.1, 9.9], "600 K": [0.0096, 0.096, 0.95, 8.9], "900 K": [0.0086, 0.086, 0.85, 8.2]}, "conductivity_over_relaxation_time_by_axis_1e18_per_ohm_m_s": {"a": {"300 K": [0.028, 0.28, 2.7, 26], "600 K": [0.025, 0.25, 2.5, 24], "900 K": [0.023, 0.23, 2.3, 23]}, "b": {"300 K": [5.8e-05, 0.00059, 0.0063, 0.11], "600 K": [0.00011, 0.0012, 0.012, 0.14], "900 K": [0.00016, 0.0016, 0.016, 0.18]}, "c": {"300 K": [0.0058, 0.057, 0.56, 3.8], "600 K": [0.0034, 0.034, 0.33, 2.3], "900 K": [0.0022, 0.022, 0.22, 1.7]}}, "fermi_level_below_the_valence_band_top_eV": {"300 K": [-0.15, -0.09, -0.03, 0.06], "600 K": [-0.35, -0.23, -0.11, 0.03], "900 K": [-0.56, -0.39, -0.21, -0.01]}, "conductivity_mass_in_electron_masses": {"300 K": [2.5, 2.5, 2.6, 2.8], "600 K": [2.9, 2.9, 3.0, 3.1], "900 K": [3.3, 3.3, 3.3, 3.5]}, "seebeck_mass_in_electron_masses": {"300 K": [4.2, 4.2, 4.2, 4.2], "600 K": [4.0, 4.0, 4.0, 3.9], "900 K": [3.6, 3.6, 3.5, 3.4]}, "highest_power_factor_over_relaxation_time_1e10_W_per_m_K2_s": {"300 K": 13, "600 K": 28, "900 K": 35}, "doping_at_that_power_factor_per_cm3": {"300 K": 6e+20, "600 K": 1e+21, "900 K": 1e+21}, "seebeck_coefficient_at_that_power_factor_microvolt_per_K": {"300 K": 143, "600 K": 177, "900 K": 206}, "gap_of_these_bands_eV": 2.52}, "structure": {"cell": {"a": 5.598, "b": 12.87, "c": 7.363}, "sites": [["Ba", "4c", 0, 0.2796, 0.25], ["Te", "4a", 0, 0, 0], ["Te", "4c", 0, 0.5852, 0.25], ["O", "4c", 0, 0.7272, 0.25], ["O", "4c", 0, 0.953, 0.25], ["O", "16h", 0.2362, 0.1051, 0.0449]], "relaxed_in": "r²SCAN", "starting_structure": "a calculated one from the Materials Project"}, "ground_state": {"method": "r²SCAN", "program": "dft", "energy_above_hull_meV_per_atom": 0, "magnetic_order": "none"}, "notes_on_the_results": {"notes": ["The bands have a gap of 2.52 eV, against a gap of 2.52 eV without spin–orbit coupling.", "Within 0.3 eV of their top, the valence bands have maxima at the zone-boundary point k = (0.5, 0.5, 0) (one valley) and at the zone-boundary point k = (0.5, 0.5, 0) (one valley, 0.11 eV lower). Here k is in the reciprocal axes of the conventional cell. Valleys with a barrier of under 15 meV between them count as one.", "The values without an axis are for grains of all orientations side by side. It can conduct under 5% as well along b as it does at best, so the coefficient there is of little use.", "The highest power factor is sought among the dopings of 10¹⁷ to 10²¹ per cm³ that give the coefficient the carriers' own sign, and leave the Fermi level within 0.5 eV of the gap. At 600 and 900 K it is still rising at one of those limits."]}, "run_times": {"this_property": ["r²SCAN+SOC single point with band energies, 3 runs (18 atoms, 45 k-points): from 14 s (bands at 9 k-points) to 59 s (bands at 152 k-points) on 16 vCPUs (AMD EPYC), summing to 94 s.", "BoltzTraP2, band interpolation and Boltzmann transport (18 atoms, 10 bands, 158 irreducible k-points): 5 s on 4 vCPUs (AMD EPYC).", "BoltzTraP2, band interpolation and search for valleys (18 atoms, 10 bands, 158 irreducible k-points): 3 s on 4 vCPUs (AMD EPYC).", "Together these used 26 vCPU-minutes."]}}